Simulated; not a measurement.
{"property": "XPS core-level shifts at a defect", "host": "wurtzite BeO", "formula": "BeO", "space_group": "P6_3mc", "defect": "F on a site of O", "symbol": "F_O(-1)", "charge": -1, "series": ["Core-level shifts of F in wurtzite BeO", "Core-level shifts of the host's atoms around a guest on a site of O in wurtzite BeO"], "method": "Every value is calculated by DFT, and not measured, in the plane-wave PAW program VASP 6.6.1. The cell has 224 sites, on a lattice from r²SCAN in our DFT code, with one mean-value k-point, a cutoff of 410 eV and the PAW files Be_GW, F and O. The start is the lowest state of this charge in an earlier search of many sites, shapes and spins, in r²SCAN and HSE06. Its relaxation is in the meta-GGA r²SCAN, as a closed shell. That state's bonds, charges and core levels are used to choose at most three atoms, within 5.5 Å of the defect. On that structure, r²SCAN, the screened hybrid HSE06 and the GGA PBEsol give each one's binding energy as the difference of two total energies (ΔSCF), without and with a whole core hole. Its electron leaves the cell, the valence electrons relax, and the atoms and the other core electrons are held. The hole has no spin, and there is no spin–orbit coupling. Such an energy holds a constant of the PAW file, so only its shift is given, from a reference in the same supercell. Our own code aligns each cell with the perfect one by its far atoms' core levels, and takes out the potential of a charged defect's images, as Kumagai and Oba's point charges (Phys. Rev. B 89, 195205) in the crystal's calculated static permittivity. Bader charges are from critic2, with the smooth valence density summed in the whole density's basins, so they can differ from all-electron ones. The warm-ups start from neutral atoms' density, which in a charged cell draws a harmless warning from VASP's mixer (BRMIX).", "definitions": "A positive shift is to a higher binding energy. It's that between two peaks of one sample, with one Fermi level, in the limit of few defects. A defect that moves the Fermi level also moves all the peaks together, which isn't counted. A charged defect's own potential is counted, with no screening by free carriers or by a nearby defect of the other sign. The initial-state part is from the Kohn–Sham core level in the ground state, and the screening part is the rest, which is negative where the electrons screen the hole better than at the reference. The final state is the one that an SCF with a closed shell reached, and there are no satellites, widths or intensities. Few atoms lie beside a dilute defect, so a shift doesn't show that its peak could be seen. A small v is a vacancy.", "lab_check": "This method missed its lab check, whose mark was a mean miss of 25%. On 36 shifts of a host's atom with one or two known bonds changed, r²SCAN's mean miss was 0.63 eV, or 56% of the measured shifts' mean size (59% in HSE06 and 52% in PBEsol). Of the 34 that were measured at 0.3 eV or more, it gave 33 the right sign and 1 almost no shift, but it gave the smaller shift of Si–H in silicon the wrong sign. All are lines of O, C, Si, Ge or As, so no metal's line was checked, and none was measured at a lone defect in a bulk crystal. They are of the same bond at a surface, at an interface or in a film, where its strain, screening and charge differ. Our shift was too large in 13 of the 14 where our defect was charged (mostly O–H), and too small in 15 of the 22 where it was neutral. On 6 shifts between two forms of a guest, mostly in heavily doped or implanted samples, r²SCAN's mean miss was 2.55 eV (89%), with every sign right. Most of that miss is from two shifts in SiO₂ between forms of opposite charge, which it made about 2.5 times too large.", "known_error": "In our tests in r²SCAN, a cell about twice as large moved 35 shifts at 16 charged defects by a mean 0.02 eV (1.5% of their mean size) and at most 0.08, and 12 shifts at 6 neutral ones by a mean 0.04 eV (6%) and at most 0.15, at a deep defect in silicon. A cutoff of 600 eV with harder PAW files for the light elements moved 20 shifts by a mean 0.01 eV (0.7%). Like atoms' core levels in the perfect cells differ by up to 0.04 eV, and mostly by under 0.01, so a shift of under 0.1 eV means little. Searching 61 defects again, with three times the random moves, found a lower state at 7 of their 183 stable charges (4%).", "notes": ["For Be 1s, r²SCAN's initial-state shifts are rough, and so are its screening parts. The whole shifts aren't affected."], "lines": [{"line": "F 1s", "atom": "F1", "which": "the defect's own F", "neighbours_in_r²SCAN": "3 Be at 1.49 to 1.77 Å", "against": "the line of F_O(+1) in the same crystal", "shift_eV": {"r²SCAN": -3.35, "HSE06": -3.35, "PBEsol": -3.22}, "agreement_between_methods": "The three methods agree on the sign. They span 0.13 eV, or 4% of their mean size.", "parts_in_r²SCAN_eV": {"initial_state": -3.42, "screening": 0.07}, "alignment_and_images_included_in_r²SCAN_eV": -0.96, "reference_sites_in_r²SCAN": [{"neighbours": "4 Be at 1.80 to 1.89 Å", "Bader_charge_e": -0.95}]}, {"line": "Be 1s", "atom": "Be15", "which": "the Be whose bonds the defect changes most, or one of several such, which is on or near a site of its own, 2.8 Å from the nearest part of the defect", "neighbours_in_r²SCAN": "3 O at 1.65 to 1.67 Å and 3 Be at 2.06 to 2.17 Å", "against": "the line of Be in the perfect crystal", "shift_eV": {"r²SCAN": -2.14, "HSE06": -2.08, "PBEsol": -1.96}, "agreement_between_methods": "The three methods agree on the sign. They span 0.18 eV, or 9% of their mean size.", "alignment_and_images_included_in_r²SCAN_eV": -0.44, "reference_sites_in_r²SCAN": [{"neighbours": "4 O at 1.64 to 1.65 Å", "Bader_charge_e": 1.72}]}, {"line": "O 1s", "atom": "O20", "which": "the O whose bonds the defect changes most, or one of several such, which is on or near a site of its own, 5.1 Å from the nearest part of the defect", "neighbours_in_r²SCAN": "3 Be at 1.57 Å", "against": "the line of O in the perfect crystal", "shift_eV": {"r²SCAN": -1.71, "HSE06": -1.74, "PBEsol": -1.68}, "agreement_between_methods": "The three methods agree on the sign. They span 0.06 eV, or 4% of their mean size.", "parts_in_r²SCAN_eV": {"initial_state": -1.67, "screening": -0.04}, "alignment_and_images_included_in_r²SCAN_eV": -0.4, "reference_sites_in_r²SCAN": [{"neighbours": "4 Be at 1.64 to 1.65 Å", "Bader_charge_e": -1.72}]}], "structure_in_r²SCAN": {"shape": "One F lies 0.80 Å from a 4-fold site of O, with 3 Be at 1.49 to 1.77 Å. Of the host's other atoms, these have drawn together: Be–Be from 2.68 to 2.17 Å, Be–Be from 2.68 to 2.06 Å and Be–Be from 2.68 to 2.17 Å. Of the host's other atoms, these have drawn apart: Be–O from 1.65 to 2.36 Å.", "largest_force_eV_per_Å": 0.03, "triplet_above_the_closed_shell_at_this_structure_and_k_point_eV": 2.93, "nearest_and_most_shifted_atoms": {"columns": "atom, x, y and z (Å from the defect's middle), and initial-state shift (eV; Be 1s, F 1s and O 1s) from its own site in the perfect crystal, or for one of the defect's own atoms from its reference", "rows": ["F1 0.000 0.000 0.000 -3.42", "Be2 0.000 -0.443 -1.424 -0.39", "Be3 1.293 0.188 1.191 -0.20", "Be4 -1.293 0.188 1.191 -0.20", "O5 1.425 0.293 -1.728 -0.65", "O6 -1.425 0.293 -1.728 -0.65", "O7 -1.363 1.827 0.620 -0.73", "O8 1.363 1.828 0.620 -0.72", "Be9 0.000 -2.068 1.316 -1.24", "Be10 1.355 1.805 -1.042 -0.33", "Be11 -1.356 1.805 -1.042 -0.33", "O12 0.000 -2.048 -1.617 -0.29", "O13 2.663 -0.514 0.591 -0.41", "O14 -2.663 -0.516 0.591 -0.41", "Be16 0.000 2.574 1.149 -0.52", "O17 -1.406 0.300 2.849 -0.86", "O18 1.407 0.301 2.849 -0.86", "O19 0.000 -2.229 2.938 -0.98", "O20 0.001 -0.525 5.112 -1.67"]}, "references": {"F_O(+1)": "One F lies on a 4-fold site of O, with 4 Be at 1.80 to 1.89 Å."}, "primitive_cell_Å": ["2.6907 0.0000 0.0000", "-1.3454 2.3303 0.0000", "0.0000 0.0000 4.3706"], "supercell_matrix": [[-3, -5, 1], [-5, -3, -1], [4, 1, -2]], "nearest_image_Å": 12.5}, "run_times": ["r²SCAN relaxation in VASP, with core levels and a triplet's single point, 2 runs (224 atoms): 481 to 678 s each on 16 vCPUs (AMD EPYC).", "r²SCAN relaxation of the perfect cell in VASP, with core levels (224 atoms): 248 s on 16 vCPUs (AMD EPYC).", "r²SCAN single point in VASP, and its Bader charges in critic2, 3 runs (224 atoms): 207 to 473 s each on 16 vCPUs (AMD EPYC, Intel Xeon).", "r²SCAN single points without a core hole and with each, in VASP, from a semilocal warm-up, 4 runs (224 atoms): 400 to 586 s each on 16 vCPUs (AMD EPYC).", "HSE06 single point without a core hole, in VASP, from a semilocal warm-up, 3 runs (224 atoms): 876 to 1,125 s each on 16 vCPUs (AMD EPYC, Intel Xeon).", "HSE06 single point with a core hole, in VASP, from a semilocal warm-up, 6 runs (224 atoms): 675 to 1,105 s each on 16 vCPUs (AMD EPYC).", "PBEsol single points without a core hole and with each, in VASP, from a semilocal warm-up, 4 runs (224 atoms): 211 to 354 s each on 16 vCPUs (AMD EPYC).", "PBEsol single point without a core hole, in VASP, from a semilocal warm-up (224 atoms): 63 s on 16 vCPUs (AMD EPYC)."]}